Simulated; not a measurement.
{"series": "A vacancy of O (3-fold in the interior), in a stack of monoclinic HfO₂(010) between TiN(001) electrodes with 7.5 more O per nm², by its depth", "what_changes": "its depth", "about": "These values are gathered from the members' own records, and the series may have further members that aren't given here. A pair of members is compared in the methods that have both. The methods disagree on it if two put it in opposite orders, each by more than any stated margin, and it's otherwise too close to tell if one is within that margin. Signs are counted likewise. A percentage is null where the mean size is within the margin. Agreement between methods doesn't show that they're right.", "quantities": [{"quantity": "the formation energy at the electrode's Fermi level, with atoms from their elements, in eV", "methods_and_checks": ["Plane-wave PAW DFT, with waves that fade out about a cutoff of 510 eV and end at 561, a shifted 2×2×1 k-mesh and 0.2 eV of Gaussian smearing, extrapolated to none. The meta-GGA r²SCAN relaxed all the atoms, and so did the screened hybrid HSE06 for a defect that was put over 3.5 Å into the oxide. The other values, with the meta-GGA LAK's and the GGA PBEsol's, are single points on r²SCAN's structures. Each functional's last run had a search for lower electronic states, and a free spin unless a note says otherwise. A hybrid gives the oxide the widest gap of these, and is the least suited to the metal. Against 10 measured barriers for electrons, in stacks with stoichiometric interfaces, HSE06 was 1.34 eV off on average (42% of their size), mostly too low. That failed our check, as it did no better between like cases than predicting no change. Against 8 measured barriers for electrons, in stacks with oxidised interfaces, HSE06 was 0.80 eV off on average (25% of their size), mostly too low. That failed our check, as it did no better between like cases than predicting no change. A defect's shift of the barrier had the measured sign in 9 of 9 cases in HSE06, as a median over sites, though 7 of those medians were under 0.1 eV. No formation energy or size of a shift was checked. The cell is neutral, so any charge on the defect comes from the electrodes, whose Fermi level sets it. Every value is for this cell's 9.4 × 10¹³ defects per cm², with no correction to a lone defect. Inside the oxide that density favours smaller charges, lowers a positive defect's levels and raises a negative one's. No value has vibrations or temperature."], "members": [{"member": "1.6 Å from the electrode's outer plane at interface 1, where O289 had one Hf and one Ti", "note": "It's only metastable here: a relaxation in which the vacancy hopped or its surroundings rebonded gave a lower formation energy, of about 2.68 eV in r²SCAN.", "HSE06": 3.74, "LAK": 3.95, "r²SCAN": 3.84, "PBEsol": 3.34}, {"member": "4.1 Å from the electrode's outer plane at interface 1, in the monoclinic HfO₂, where O139 had three Hf", "note": "In every relaxation with r²SCAN the vacancy hopped or its surroundings rebonded, so those values are of what it became. The place, bonds and peaks given are the first site's, and it may now lie several Å from there. In r²SCAN O291 has left its site, 1.6 Å from the electrode's outer plane at interface 1, for a place 2.7 Å away and 4.2 Å from the electrode's outer plane at interface 1, in the monoclinic HfO₂. So the values are of the defect together with that rearrangement. The values in HSE06 are of another structure than r²SCAN's lowest, which doesn't have the same rearrangement. The functionals give it different charges, as the electrode's gain shows, and so different shifts. It's only metastable here: a relaxation in which the vacancy hopped or its surroundings rebonded gave a lower formation energy, of about 1.76 eV in HSE06. In r²SCAN the bonding also changed over 5 Å from the defect (N89–Ti119), which is particular to this model, and the bands' shifts include that dipole.", "HSE06": 5.85, "LAK": 1.87, "r²SCAN": 1.95}, {"member": "7.4 Å from the electrode's outer plane at interface 1, in the monoclinic HfO₂, where O175 had three Hf", "note": "Its charge state is +1 in HSE06 and LAK and +2 in r²SCAN. In HSE06 charge +2 is as low, within 0.01 eV, and may well be the lower for a lone defect. In LAK charge +2 is only 0.05 eV higher, and may well be the lower for a lone defect. By a continuum model that is good to about a factor of two, with a charge of +2 its periodic copies raise the formation energy by roughly 0.3 eV, against a lone defect's between the same electrodes.", "HSE06": 5.93, "LAK": 6.09, "r²SCAN": 5.95}, {"member": "10.0 Å from the electrode's outer plane at interface 1, in the monoclinic HfO₂, where O197 had three Hf", "note": "Its charge state is +1 in HSE06, LAK and r²SCAN. In HSE06 charge +2 is only 0.16 eV higher, and may well be the lower for a lone defect. In LAK charge +2 is only 0.23 eV higher, and may well be the lower for a lone defect. In r²SCAN charge +2 is only 0.05 eV higher, and may well be the lower for a lone defect.", "HSE06": 6.09, "LAK": 6.25, "r²SCAN": 6.22}, {"member": "9.2 Å from the electrode's outer plane at interface 2, in the monoclinic HfO₂, where O224 had three Hf", "note": "Its charge state is +1 in HSE06, LAK and r²SCAN. In HSE06 charge +2 is only 0.19 eV higher, and may well be the lower for a lone defect. In LAK charge +2 is only 0.23 eV higher, and may well be the lower for a lone defect. In r²SCAN charge +2 is only 0.07 eV higher, and may well be the lower for a lone defect.", "HSE06": 6.0, "LAK": 6.22, "r²SCAN": 6.2}, {"member": "6.7 Å from the electrode's outer plane at interface 2, in the monoclinic HfO₂, where O248 had three Hf", "note": "Its charge state is +2 in HSE06, LAK and r²SCAN. In HSE06 and r²SCAN the bonding also changed over 5 Å from the defect (N11–Ti23, N12–Ti23 and N5–Ti8), which is particular to this model, and the bands' shifts include that dipole. By a continuum model that is good to about a factor of two, with a charge of +2 its periodic copies raise the formation energy by roughly 0.2 eV, against a lone defect's between the same electrodes.", "HSE06": 5.64, "LAK": 5.82, "r²SCAN": 5.66}, {"member": "4.4 Å from the electrode's outer plane at interface 2, in the monoclinic HfO₂, where O269 had three Hf", "note": "In HSE06 the spins of far atoms differ from the clean stack's, which adds noise to that energy.", "HSE06": 4.67, "LAK": 4.96, "r²SCAN": 4.81}, {"member": "2.1 Å from the electrode's outer plane at interface 2, where O285 had two Hf and one Ti", "note": "In r²SCAN the bonding also changed over 5 Å from the defect (Hf136–O289, Hf276–O288 and Ti110–O294), which is particular to this model, and the bands' shifts include that dipole.", "HSE06": 2.59, "LAK": 2.87, "r²SCAN": 2.83, "PBEsol": 2.42}], "agreement": {"margin": 0.05, "all methods": {"on_each_member's_sign": {"agree": 8, "disagree": 0}, "on_each_pair's_order": {"agree": 23, "disagree": 4, "too_close_to_tell": 1}}, "LAK against HSE06": {"on_each_member's_sign": {"agree": 8, "disagree": 0}, "on_each_pair's_order": {"agree": 23, "disagree": 4, "too_close_to_tell": 1}, "mean_difference": -0.31, "mean_absolute_difference_as_percent_of_the_mean_size": 13.5, "mean_absolute_difference_in_changes_between_members_as_percent_of_their_mean_size": 77.2}, "r²SCAN against HSE06": {"on_each_member's_sign": {"agree": 8, "disagree": 0}, "on_each_pair's_order": {"agree": 23, "disagree": 4, "too_close_to_tell": 1}, "mean_difference": -0.381, "mean_absolute_difference_as_percent_of_the_mean_size": 11.7, "mean_absolute_difference_in_changes_between_members_as_percent_of_their_mean_size": 76.1}, "PBEsol against HSE06": {"on_each_member's_sign": {"agree": 2, "disagree": 0}, "on_each_pair's_order": {"agree": 1, "disagree": 0}, "mean_difference": -0.285, "mean_absolute_difference_as_percent_of_the_mean_size": 9.0, "mean_absolute_difference_in_changes_between_members_as_percent_of_their_mean_size": 20.0}}}, {"quantity": "the shift of the electron barrier at the nearer interface, in eV", "methods_and_checks": ["Plane-wave PAW DFT, with waves that fade out about a cutoff of 510 eV and end at 561, a shifted 2×2×1 k-mesh and 0.2 eV of Gaussian smearing, extrapolated to none. The meta-GGA r²SCAN relaxed all the atoms, and so did the screened hybrid HSE06 for a defect that was put over 3.5 Å into the oxide. The other values, with the meta-GGA LAK's and the GGA PBEsol's, are single points on r²SCAN's structures. Each functional's last run had a search for lower electronic states, and a free spin unless a note says otherwise. A hybrid gives the oxide the widest gap of these, and is the least suited to the metal. Against 10 measured barriers for electrons, in stacks with stoichiometric interfaces, HSE06 was 1.34 eV off on average (42% of their size), mostly too low. That failed our check, as it did no better between like cases than predicting no change. Against 8 measured barriers for electrons, in stacks with oxidised interfaces, HSE06 was 0.80 eV off on average (25% of their size), mostly too low. That failed our check, as it did no better between like cases than predicting no change. A defect's shift of the barrier had the measured sign in 9 of 9 cases in HSE06, as a median over sites, though 7 of those medians were under 0.1 eV. No formation energy or size of a shift was checked. The cell is neutral, so any charge on the defect comes from the electrodes, whose Fermi level sets it. Every value is for this cell's 9.4 × 10¹³ defects per cm², with no correction to a lone defect. Inside the oxide that density favours smaller charges, lowers a positive defect's levels and raises a negative one's. No value has vibrations or temperature."], "members": [{"member": "1.6 Å from the electrode's outer plane at interface 1, where O289 had one Hf and one Ti", "note": "It's only metastable here: a relaxation in which the vacancy hopped or its surroundings rebonded gave a lower formation energy, of about 2.68 eV in r²SCAN.", "HSE06": -0.22, "LAK": -0.22, "r²SCAN": -0.21, "PBEsol": -0.19}, {"member": "4.1 Å from the electrode's outer plane at interface 1, in the monoclinic HfO₂, where O139 had three Hf", "note": "In every relaxation with r²SCAN the vacancy hopped or its surroundings rebonded, so those values are of what it became. The place, bonds and peaks given are the first site's, and it may now lie several Å from there. In r²SCAN O291 has left its site, 1.6 Å from the electrode's outer plane at interface 1, for a place 2.7 Å away and 4.2 Å from the electrode's outer plane at interface 1, in the monoclinic HfO₂. So the values are of the defect together with that rearrangement. The values in HSE06 are of another structure than r²SCAN's lowest, which doesn't have the same rearrangement. The functionals give it different charges, as the electrode's gain shows, and so different shifts. It's only metastable here: a relaxation in which the vacancy hopped or its surroundings rebonded gave a lower formation energy, of about 1.76 eV in HSE06. In r²SCAN the bonding also changed over 5 Å from the defect (N89–Ti119), which is particular to this model, and the bands' shifts include that dipole.", "HSE06": -0.26}, {"member": "4.4 Å from the electrode's outer plane at interface 2, in the monoclinic HfO₂, where O269 had three Hf", "note": "In HSE06 the spins of far atoms differ from the clean stack's, which adds noise to that energy.", "HSE06": -0.56, "LAK": -0.54, "r²SCAN": -0.53}, {"member": "2.1 Å from the electrode's outer plane at interface 2, where O285 had two Hf and one Ti", "note": "In r²SCAN the bonding also changed over 5 Å from the defect (Hf136–O289, Hf276–O288 and Ti110–O294), which is particular to this model, and the bands' shifts include that dipole.", "HSE06": -0.11, "LAK": -0.11, "r²SCAN": -0.11, "PBEsol": -0.1}], "agreement": {"margin": 0.02, "all methods": {"on_each_member's_sign": {"agree": 3, "disagree": 0}, "on_each_pair's_order": {"agree": 3, "disagree": 0}}, "LAK against HSE06": {"on_each_member's_sign": {"agree": 3, "disagree": 0}, "on_each_pair's_order": {"agree": 3, "disagree": 0}, "mean_difference": 0.00667, "mean_absolute_difference_as_percent_of_the_mean_size": 2.2, "mean_absolute_difference_in_changes_between_members_as_percent_of_their_mean_size": 4.4}, "r²SCAN against HSE06": {"on_each_member's_sign": {"agree": 3, "disagree": 0}, "on_each_pair's_order": {"agree": 3, "disagree": 0}, "mean_difference": 0.0133, "mean_absolute_difference_as_percent_of_the_mean_size": 4.5, "mean_absolute_difference_in_changes_between_members_as_percent_of_their_mean_size": 6.7}, "PBEsol against HSE06": {"on_each_member's_sign": {"agree": 2, "disagree": 0}, "on_each_pair's_order": {"agree": 1, "disagree": 0}, "mean_difference": 0.02, "mean_absolute_difference_as_percent_of_the_mean_size": 12.1, "mean_absolute_difference_in_changes_between_members_as_percent_of_their_mean_size": 18.2}}}]}